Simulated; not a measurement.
{"formula": "V6CoRh", "space_group": "Pm-3", "property": "magnetic ground state among collinear orders", "method": {"name": "r²SCAN", "program": "dft", "known_error": "On metals of V to Ni other than oxides and halides in our tests, it told rightly whether a magnet has a net moment or is an antiferromagnet in 82 of 96, made strong magnets' net moments 14% too large on average, and gave moments to 13 of 22 that have no magnetic order. Its competing phases and elements may have used any of our builds. Put on one zero, their energies agreed within 0.13 meV per atom in nine of ten, but about one magnetic run in fifty ended in another state."}, "notes": ["The moments are spins alone, and a site's is that within a sphere whose radius is about 0.4 of its atom's shortest bond.", "r²SCAN puts the magnetic metals Cr, Fe and Co too low in energy beside many of their compounds, so one that has been made can seem unstable, most of all where that element is among its competing phases.", "Plain r²SCAN's moments in the antiferromagnetic metals that we tested were about right where the measured ones are large, but 1 to 2 μB too high where those are about 2 μB or less. Plain r²SCAN also gives moments, small or large, to many metals that have no magnetic order."], "caution": "Some of these results are doubtful; see the notes after them.", "values": {"magnetic_order": "antiferromagnetic", "kind_of_order_is_decided_in_this_method": false, "net_moment_μB_per_formula_unit": 0.0, "site_moments_μB": {"Co": [0.65, -0.65]}, "list_of_orders": [{"order": "the ground state's order (spins opposed in 2/3 of the Co–Co pairs at 4.69 Å)", "energy_meV_per_magnetic_atom": -2.8}, {"order": "spins opposed in all of the Co–Co pairs at 4.69 Å", "energy_meV_per_magnetic_atom": -0.7}, {"order": "no moments", "energy_meV_per_magnetic_atom": -0.1}, {"order": "parallel spins (0.3 μB on Co)", "energy_meV_per_magnetic_atom": 0}]}, "structure": {"cell": {"a": 4.686}, "sites": [["V", "6f", 0.2458, 0, 0.5], ["Co", "1a", 0, 0, 0], ["Rh", "1b", 0.5, 0.5, 0.5]], "relaxed_in": "r²SCAN", "starting_structure": "a calculated one from the Materials Project"}, "ground_state": {"method": "r²SCAN", "program": "dft", "energy_above_hull_meV_per_atom": 11}, "notes_on_the_results": {"notes": ["By their coarse meshes of k-points, the list's energies can be several meV off.", "The magnetic order is undecided, since the lowest states are too close to rank with confidence. The values are for one of them. Spins are opposed in 2/3 of the Co–Co pairs at 4.69 Å and in 2/3 at 6.63 Å. The spins form alternating (110) layers, 3.3 Å apart. Only some starts reach its moments, and DFT often gives such a metal moments that the real one lacks, so this one's may not be real.", "This is the lowest state found from six collinear starts. The list's distances and energies, per Co, are from rougher runs with fewer k-points, on the structure relaxed from parallel spins. With the full k-points, and relaxed only where that promised a gain, this state lies 1.7 meV per Co below the state without moments. Relaxing this order promised next to no gain, so its structure is the one to which the parallel start relaxed."]}}